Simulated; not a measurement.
{"formula": "K2HoYSe4", "space_group": "P2/m", "property": "relaxed structure and formation energy", "method": {"name": "r²SCAN+rVV10", "program": "our DFT code"}, "notes": ["A learned potential took the relaxation's first steps, and DFT finished it. No distortion of lower symmetry was looked for, except any that an order of spins or orbitals brings, so the crystal may be unstable against one.", "The hull is built from a list of measured and predicted phases of these elements, in the same method. Most of those were relaxed by a learned potential and then loosely by DFT, which in a few left the potential's cell as it was.", "A label such as K1 counts that element's sites, in the structure's order.", "The formation energy is relative to bcc K, hcp Ho (taken without spin, though weak 5d moments would lower that metal by about 20 meV per atom in r²SCAN with 4f frozen), hcp Y (ferromagnetic in r²SCAN+rVV10, unlike the real metal; the moments lower that metal by about 40 meV per Y atom) and trigonal Se.", "Our list of phases has no other structure of this formula, so none was compared.", "Ho is calculated as trivalent, with its 4f electrons held in the core, so their moment and levels are left out. Its PAW file is pslibrary's, regenerated with an added f projector that was set by agreement with VASP.", "Holding 4f in the core leaves false steps in formation energy from one lanthanide to the next. The energy above the hull mostly cancels these steps. A frozen 4f shell overstates the lanthanides' contraction. In our r²SCAN tests against measured cells, insulators' volumes were typically 2% too large with Pr or Nd and 1 to 2% too small with Dy to Tm, against 0.5% too large with Y, La or Lu.", "The gap in r²SCAN+rVV10 is usually too narrow, but the 4f levels that are left out, above all Pr's and Tb's, can really lie inside a wide gap, and make the real one narrower still."], "values": {"formation_energy_eV_per_atom": -2.057, "energy_above_hull_meV_per_atom": 0, "band_gap_eV": 2.26, "gap_is_direct": true, "least_direct_gap_eV": 2.26, "density_g_per_cm3": 4.75, "volume_Å3_per_atom": 28.32, "magnetic_order_without_4f_moments": "none", "dimensions_of_bonding": 3, "is_polar": false, "nearest_neighbours_Å": {"Ho–Se": 2.86, "Y–Se": 2.87, "K–Se": 3.26}, "neighbours": {"K1": "6 Se at 3.26 Å [KSe₆ octahedron, angles 79 to 101°]", "K2": "6 Se at 3.27 Å [KSe₆ octahedron, angles 79 to 101°]", "Ho": "6 Se at 2.86 Å [HoSe₆ octahedron, angles 87 to 93°]", "Y": "6 Se (4 at 2.87 and 2 at 2.88 Å) [YSe₆ octahedron, angles 87 to 93°]", "Se1": "2 Ho at 2.86 Å, 1 Y at 2.88 Å and 3 K (1 at 3.26 and 2 at 3.27 Å)", "Se2": "1 Ho at 2.86 Å, 2 Y at 2.87 Å and 3 K (2 at 3.26 and 1 at 3.27 Å)"}, "lowest_mixture_of_other_formulas": [{"formula": "KHoSe2", "space_group": "R-3m", "share_of_atoms": 0.5, "formation_energy_eV_per_atom": -2.055, "structure_is_by_analogy": true}, {"formula": "KYSe2", "space_group": "R-3m", "share_of_atoms": 0.5, "formation_energy_eV_per_atom": -2.06, "structure_is_by_analogy": true}], "energy_above_that_mixture_meV_per_atom": 0}, "structure": {"cell": {"a": 7.21, "b": 4.161, "c": 7.926, "beta": 107.66}, "sites": [["K", "1a", 0, 0, 0], ["K", "1e", 0.5, 0.5, 0], ["Ho", "1f", 0, 0.5, 0.5], ["Y", "1g", 0.5, 0, 0.5], ["Se", "2m", 0.2342, 0, 0.707], ["Se", "2n", 0.2624, 0.5, 0.2923]], "relaxed_in": "r²SCAN+rVV10", "before_relaxation": {"source": "a calculated one from the Alexandria database", "space_group": "P2/m", "cell": {"a": 7.284, "b": 4.207, "c": 8.055, "beta": 107.53}, "sites": [["K", "1a", 0, 0, 0], ["K", "1e", 0.5, 0.5, 0], ["Ho", "1f", 0, 0.5, 0.5], ["Y", "1g", 0.5, 0, 0.5], ["Se", "2m", 0.2335, 0, 0.7046], ["Se", "2n", 0.2638, 0.5, 0.2948]]}}, "notes_on_the_results": {"notes": ["Through its 6 Se, Ho shares edges with 2 Ho and 4 Y. Through its 6 Se, Y shares edges with 4 Ho and 2 Y. That count leaves out K.", "No moments survive from a start with parallel spins.", "The band gap is direct, at Γ. The conduction bands are as low at the zone-boundary point k = (0.5, 0.5, −0.5), to within 0.01 eV. Here k is in the reciprocal axes of the conventional cell."], "on_the_method": {"known_error": "On compounds with a large volume per atom in our tests, it missed measured formation enthalpies by 0.06 eV per atom and volumes by 1.7% on average. Its competing phases and elements may have used any of our builds. Put on one zero, their energies agreed within 0.13 meV per atom in nine of ten, but about one magnetic run in fifty ended in another state."}}, "run_times": {"relaxation_and_ground_state": ["The learned potential PET-OMat, first guess at the structure, which DFT may not use (8 atoms): 7 s on 4 vCPUs (Intel Xeon).", "Our DFT code, r²SCAN+rVV10 single point, 2 runs (8 atoms): 15 s (48 k-points, spin-polarised) and 24 s (168 k-points) on 4 vCPUs (Intel Xeon).", "Our DFT code, r²SCAN+rVV10 relaxation (8 atoms, 48 k-points, 5 steps): 15 s on 4 vCPUs (Intel Xeon).", "Our DFT code, r²SCAN+rVV10 single point with band energies (8 atoms, 48 k-points, bands at 96 k-points): 10 s on 16 vCPUs (Intel Xeon).", "Our DFT code, r²SCAN+rVV10 single point with band energies (8 atoms, 48 k-points, bands at 21 k-points): 12 s on 4 vCPUs (Intel Xeon).", "Together these used 7.5 vCPU-minutes."]}}